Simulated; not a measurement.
{"formula": "ZnIn5Se8", "space_group": "F-43m", "property": "orbital make-up of the electronic states", "method": {"name": "r²SCAN+rVV10, with Löwdin's projections of the states", "program": "our DFT code", "known_error": "In our tests on 61 crystals, our DFT code and VASP agreed within 0.05 eV on a centre and 1 point on a share nine times in ten, but another choice of orbitals often changes a share by 10 to 60% of itself, and typically moves a centre by 0.1 eV, or by 0.3 for an early metal's d and 0.7 for a metal's p."}, "notes": ["Our DFT code projects the states on free atoms' orbitals, made orthogonal by Löwdin's method, and our own script averages over energy, so counts and shares are approximate.", "A shell's centre is the mean energy of the middle 80% of its filled states, over all its element's atoms, and its marks are the means around their 10% and 90% points. Its count includes its share of the bonds, so a formally empty shell has one too.", "In our tests against measurement (in arXiv:1505.05245 and arXiv:2007.11150), r²SCAN put the d states of Zn and Cd 1.6 to 3.2 eV too high.", "Energies are from the Fermi level, and states are counted down to −17 eV. A shell may have gaps between its marks, so its centre is a mean and needn't be a level. Weight in a distant band can pull a mark far out, and the centre too.", "Densities of states are of both spins, and are converged to about 5%, except beside narrow peaks and in dips. Those at the Fermi level are averaged over about 0.1 eV, so beside a steep edge they take in its tail.", "The rest of the states lies in shells that aren't named, such as most elements' outer s, or in no orbital, as between the atoms. Most metals' empty p shells aren't projected on, so their neighbours' counts and shares take in part of that weight.", "These states are calculated without spin–orbit coupling, which would split In 5p and Se 4p."], "structure": {"cell": {"a": 11.309}, "sites": [["Zn", "4a", 0, 0, 0], ["In", "4c", 0.25, 0.25, 0.25], ["In", "16e", 0.6279, 0.6279, 0.6279], ["Se", "16e", 0.3834, 0.3834, 0.3834], ["Se", "16e", 0.8719, 0.8719, 0.8719]], "relaxed_in": "r²SCAN+rVV10", "starting_structure": "a calculated one from the Alexandria database"}, "values": {"filled_shells": {"Zn 3d": {"electrons_per_atom": 10.0, "centre_eV": -8.23, "lower_mark_eV": -8.4, "upper_mark_eV": -7.9}, "In 5s": {"electrons_per_atom": 1.1, "centre_eV": -7.06, "lower_mark_eV": -12.6, "upper_mark_eV": -3.0}, "In 5p": {"electrons_per_atom": 1.6, "centre_eV": null, "lower_mark_eV": null, "upper_mark_eV": -3.0}, "Se 4p": {"electrons_per_atom": 4.6, "centre_eV": -3.95, "lower_mark_eV": -6.9, "upper_mark_eV": -2.2}}, "states_at_the_fermi_level_per_eV_per_atom": 0.2, "mean_states_per_eV_per_atom_in_ranges_from_the_fermi_level": {"−1.5 to 0 eV": 0.048, "−0.3 to 0 eV": 0.15, "0 to 0.3 eV": 0.26, "0 to 1.5 eV": 0.4}, "shares_at_the_fermi_level_percent": {"In 5s": 38, "Se 4p": 33, "In 5p": 13, "the rest": 16}, "states_at_the_fermi_level_per_eV_per_atom_of_its_element": {"Zn 3d": 0.002, "In 5s": 0.22, "In 5p": 0.071, "Se 4p": 0.12}}, "ground_state": {"method": "r²SCAN+rVV10", "program": "our DFT code", "energy_above_hull_meV_per_atom": 45, "magnetic_order": "none"}, "notes_on_the_results": {"notes": ["Part of In 5p lies far down, among the s bands, which pull its lower mark down to −14.5 eV, and can pull its centre too, which comes out at −6.96 eV, so neither is given as a value.", "Within 1.5 eV of the Fermi level the density of states, per eV and atom and averaged over about 0.1 eV, is highest (0.63) at +0.85 eV. It stays above half of that from +0.33 to +1.33 eV. Unaveraged, it is under 0.002, as in a gap or a very light band, from about −1.94 to −1.34 eV."]}, "run_times": {"this_property": ["Our DFT code, r²SCAN+rVV10 single point with density of states (14 atoms, 6×6×6 k-mesh, 10×10×10 k-mesh for the density of states): 35 s on 16 vCPUs (Intel Xeon)."]}}